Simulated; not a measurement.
{"formula": "Ca2Ir2GeSi", "space_group": "P4mm", "property": "Bader charges", "method": {"name": "r²SCAN, with Bader's analysis of the density", "program": "our DFT code", "known_error": "In our tests on over 100 crystals, our DFT code's and VASP's mean charges of an element differed by 0.01 e in the median, and by about 0.3 e at most, in perchlorates, where our DFT code's match a calculation with all the electrons."}, "notes": ["A Bader charge is not an oxidation state: in a salt it's usually smaller, and in an alloy it also counts how the atoms share the space.", "Our own script averages the atoms' charges, and gives any maximum of the density on a bond between two like atoms of a non-metal or metalloid to those atoms.", "Electrons between the atoms, as in an electride, count as an atom's unless the density has a maximum there.", "The values leave out spin–orbit coupling."], "structure": {"cell": {"a": 4.145, "c": 6.976}, "sites": [["Ca", "1a", 0, 0, 0], ["Ca", "1b", 0.5, 0.5, 0.3466], ["Ir", "2c", 0.5, 0, 0.6781], ["Ge", "1a", 0, 0, 0.4716], ["Si", "1b", 0.5, 0.5, 0.8555]], "relaxed_in": "r²SCAN", "starting_structure": "a calculated one from the Open Quantum Materials Database"}, "values": {"mean_charges_e": {"Ca": 1.33, "Ir": -1.25, "Ge": -0.44, "Si": 0.28}, "mean_basin_volumes_Å3": {"Ca": 14.9, "Ir": 21.7, "Ge": 25.0, "Si": 21.6}}, "ground_state": {"method": "r²SCAN", "program": "our DFT code", "energy_above_hull_meV_per_atom": 68, "magnetic_order": "none"}, "run_times": {"this_property": ["Our DFT code, r²SCAN single point with Bader charges (6 atoms, 720 k-points): 29 s on 4 vCPUs (AMD EPYC)."]}}